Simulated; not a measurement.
{"formula": "Co2Si3", "space_group": "P-3m1", "property": "plasma frequency and Fermi velocity", "method": {"name": "r²SCAN", "program": "The DFT code and BoltzTraP2 26.3.1", "known_error": "In our tests on 28 metals, its plasma frequencies missed the measured ones by 13% in the median and were mostly too high, most of all in the magnets Fe and FeSn, at 1.7 and 2.6 times the measured."}, "notes": ["BoltzTraP2 interpolated the bands from 885 irreducible k-points. The sums over the Fermi surface are at 300 K, without spin–orbit coupling. The plasma frequency is Drude's, unscreened. All electrons are taken to have one mean free path λ, which isn't calculated. Correlations that make electrons heavier are left out.", "The remaining notes are on the crystal's structure and ground state.", "r²SCAN puts the magnetic metals Cr, Fe and Co too low in energy beside many of their compounds, so one that has been made can seem unstable, most of all where that element is among its competing phases."], "values": {"plasma_frequency_eV": 3.21, "rms_fermi_velocity_1e5_m_per_s": 3.74, "resistivity_times_mean_free_path_1e-16_ohm_m2": 22.1, "lowest_plasma_frequency_eV": 3.07, "highest_plasma_frequency_eV": 3.27, "resistivity_times_mean_free_path_along_best_axis_1e-16_ohm_m2": 21.7, "resistivity_times_mean_free_path_along_worst_axis_1e-16_ohm_m2": 22.3}, "structure": {"cell": {"a": 3.804, "c": 4.613}, "sites": [["Co", "2d", "1/3", "2/3", 0.1572], ["Si", "1a", 0, 0, 0], ["Si", "2d", "1/3", "2/3", 0.6455]], "relaxed_in": "r²SCAN", "starting_structure": "a calculated one from the Open Quantum Materials Database"}, "ground_state": {"method": "r²SCAN", "program": "dft", "energy_above_hull_meV_per_atom": 60, "magnetic_order": "none"}, "notes_on_the_results": {"notes": ["The plasma frequency is 3.27 eV in the ab plane and 3.07 along c, with a root mean square of 3.21. On their own k-mesh, these sums have 0.33 states per eV and atom at the Fermi level.", "The resistivity times λ is 22.3 × 10⁻¹⁶ Ω m² in the ab plane and 21.7 along c, with a harmonic mean of 22.1."]}, "run_times": {"this_property": ["r²SCAN single point with band energies, 4 runs (5 atoms, 900 k-points): from 10 s (bands at 131 k-points) to 11 s (bands at 320 k-points) on 4 vCPUs (AMD EPYC), summing to 42 s.", "r²SCAN single point with band energies (5 atoms, 900 k-points, bands at 885 k-points): 7 s on 16 vCPUs (AMD EPYC).", "BoltzTraP2, band interpolation and Boltzmann transport, 3 runs (5 atoms, 4 bands): from 6 s (131 irreducible k-points) to 12 s (885 irreducible k-points) on 4 vCPUs (AMD EPYC), summing to 25 s.", "Together these used 6.3 vCPU-minutes."]}}